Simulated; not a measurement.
{"formula": "CuGaF5", "space_group": "Immm", "property": "a calculation that gave no result", "of": {"calculation": "magnetocrystalline anisotropy", "settings": {"functional": "r2SCAN", "self-consistent": false}}, "method": {"name": "magnetocrystalline anisotropy, for the crystal as relaxed in r²SCAN+U (U = 3 eV on Cu)", "program": "dft"}, "notes": ["The remaining notes are on the crystal's structure and ground state.", "In our tests on five chlorides and bromides, the gap in r²SCAN with a U was up to 1.5 eV too narrow. We have tested no fluoride, whose gap may be several eV too narrow.", "r²SCAN+U can choose the wrong magnetic order, or give one to a crystal that really has none."], "structure": {"cell": {"a": 3.695, "b": 6.224, "c": 7.463}, "sites": [["Cu", "2a", 0, 0, 0], ["Ga", "2c", 0.5, 0.5, 0], ["F", "2d", 0.5, 0, 0.5], ["F", "4h", 0, 0.301, 0.5], ["F", "4i", 0, 0, 0.2463]], "relaxed_in": "r²SCAN+U (U = 3 eV on Cu)", "starting_structure": "a calculated one from the Alexandria database"}, "ground_state": {"method": "r²SCAN+U", "program": "dft", "energy_above_hull_meV_per_atom": 54, "magnetic_order": "antiferromagnetic"}, "notes_on_the_results": {"notes": ["The anisotropy is not settled, since second variation couldn't be solved, and self-consistent runs alone aren't made for an order of so low a symmetry. The finest k-mesh has 63 points, with a smearing of 0.05 eV."]}, "run_times": {"this_calculation": ["r²SCAN single point with force-theorem magnetic anisotropy, stopped by an error (14 atoms, 63 k-points, spin-polarised): 22 s on 16 vCPUs (AMD EPYC).", "r²SCAN single point (14 atoms, 63 k-points, spin-polarised): 18 s on 4 vCPUs (AMD EPYC).", "pymatgen, Ewald sums of magnetic dipoles: 1 s on 4 vCPUs (AMD EPYC).", "Together these used 7.1 vCPU-minutes."]}}